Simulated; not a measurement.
{"formula": "NaScGe2O6", "space_group": "C2/c", "property": "lattice thermal conductivity", "of": {"temperature_K": 600}, "method": {"name": "the phonons' Boltzmann equation with three-phonon, four-phonon and isotope scattering, and wave-like tunnelling between branches, on forces from r²SCAN", "program": "The DFT code, phono3py 4.13 and FourPhonon 1.3, with our own scripts for the force constants", "known_error": "In our test of r²SCAN near 300 K on 7 crystals with such strongly damped phonons, it was typically a factor of 1.4 from the measured value, and mostly too low."}, "notes": ["The conductivity is a mean over directions, for the perfect lattice as it is at 0 K, whether or not that survives to this temperature.", "The force constants were fitted to the forces in 70 randomly displaced supercells, with Born charges found by perturbation theory with r²SCAN.", "The strongest bonds set the cubic forces' share, which says little of a loosely held atom.", "The carriers' medians are weighted by the heat that each mode carries, and that of the free path needn't be the product of the other two. These medians follow whichever modes still carry the heat, so more scattering can raise them.", "Branches are counted from the lowest at each wavevector.", "The phonons' mesh has 350 wavevectors, and a listed mode's share of the heat is that of all its equivalent wavevectors together. The modes nearest Γ also stand for the longer waves that the mesh misses, so their shares, and those of the lowest frequencies, depend on the mesh. The four-phonon rates are sampled at random, so the lifetime and share of a mode that is scattered mostly that way can be far off.", "Tunnelling between branches is in the conductivity, and is left out of the shares of the heat and of the medians.", "An element's sites are numbered in the order in which the structure lists them.", "Wavevectors q are in the reciprocal axes of the conventional cell.", "The remaining notes are on the crystal's structure and ground state.", "The gap in r²SCAN is typically 20 to 30% too narrow, by our tests."], "caution": "Some of these results are doubtful; see the notes after them.", "values": {"conductivity_W_per_m_K": 1.8, "conductivity_by_axis_W_per_m_K": {"a": 1.5, "b": 1.7, "c": 2.3}, "principal_conductivities_W_per_m_K": [1.4, 1.7, 2.3], "isotopically_pure_conductivity_W_per_m_K": 1.8, "conductivity_in_100_nm_grains_W_per_m_K": 1.7, "conductivity_by_axis_within_one_100_nm_grain_W_per_m_K": {"a": 1.4, "b": 1.6, "c": 2.2}, "frequency_below_which_heat_is_carried_in_100_nm_grains_cm-1": {"50%": 73, "90%": 400}, "percent_of_heat_by_the_lowest_three_branches_in_100_nm_grains": 59, "lattice_thermal_diffusivity_mm2_per_s": 0.6, "isochoric_heat_capacity_MJ_per_m3_K": 3.04, "heat_carriers": {"median_free_path_nm": 3.9, "median_speed_km_per_s": 3.0, "median_lifetime_ps": 1.3, "percent_of_heat_capacity_that_carries_half_the_heat": 0.88}, "frequency_below_which_heat_is_carried_cm-1": {"50%": 67, "90%": 380}, "percent_of_heat_by_frequency_cm-1": {"0 to 50": 33, "50 to 100": 32, "100 to 150": 8, "150 to 200": 7, "200 to 250": 4, "250 to 300": 3, "300 to 350": 2, "350 to 400": 3, "400 to 450": 2, "450 to 500": 2, "over 500": 5}, "percent_of_heat_by_branch": {"1": 18, "2": 30, "3": 15, "4": 2, "5": 2, "6": 1, "7 to 60": 32}, "modes_that_carry_the_most_heat": [{"branch": 2, "at": "q = (0, 0, 1/7)", "equivalent_wavevectors": 2, "frequency_cm-1": 30, "speed_km_per_s": 3.2, "lifetime_ps": 14, "percent_of_heat": 3.0}, {"branch": 2, "at": "q = (0, 1/5, 0)", "equivalent_wavevectors": 2, "frequency_cm-1": 30, "speed_km_per_s": 4.0, "lifetime_ps": 11, "percent_of_heat": 3.0}, {"branch": 3, "at": "q = (0, 1/5, 0)", "equivalent_wavevectors": 2, "frequency_cm-1": 41, "speed_km_per_s": 5.5, "lifetime_ps": 5.6, "percent_of_heat": 2.8}, {"branch": 2, "at": "q = (1/5, 0, −1/7)", "equivalent_wavevectors": 2, "frequency_cm-1": 36, "speed_km_per_s": 3.9, "lifetime_ps": 8.3, "percent_of_heat": 2.4}, {"branch": 2, "at": "q = (1/5, 1/5, 0)", "equivalent_wavevectors": 4, "frequency_cm-1": 32, "speed_km_per_s": 3.0, "lifetime_ps": 8.7, "percent_of_heat": 2.3}, {"branch": 2, "at": "q = (1/5, 0, 0)", "equivalent_wavevectors": 2, "frequency_cm-1": 27, "speed_km_per_s": 3.7, "lifetime_ps": 11, "percent_of_heat": 2.2}, {"branch": 2, "at": "q = (1/5, 1/5, −1/7)", "equivalent_wavevectors": 4, "frequency_cm-1": 46, "speed_km_per_s": 3.7, "lifetime_ps": 4.8, "percent_of_heat": 1.9}, {"branch": 3, "at": "q = (0, 1/5, 1/7)", "equivalent_wavevectors": 4, "frequency_cm-1": 69, "speed_km_per_s": 5.4, "lifetime_ps": 2.1, "percent_of_heat": 1.9}], "heat_capacity_weighted_anharmonic_linewidth_percent_of_frequency": 8.0, "cubic_forces_at_classical_thermal_displacements_percent_of_harmonic": 22, "four_phonon_percent_of_heat_carrying_phonons_scattering": 33, "tunnelling_percent_of_conductivity": 45}, "structure": {"cell": {"a": 10.213, "b": 9.132, "c": 5.583, "beta": 107.47}, "sites": [["Na", "4e", 0, 0.1977, 0.25], ["Sc", "4e", 0, 0.599, 0.25], ["Ge", "8f", 0.2107, 0.0917, 0.7586], ["O", "8f", 0.1104, 0.4185, 0.1379], ["O", "8f", 0.1397, 0.0088, 0.9773], ["O", "8f", 0.1408, 0.2635, 0.6882]], "relaxed_in": "r²SCAN", "starting_structure": "a measured one from the Crystallography Open Database"}, "ground_state": {"method": "r²SCAN", "program": "dft", "energy_above_hull_meV_per_atom": 0, "magnetic_order": "none"}, "notes_on_the_results": {"notes": ["The direction of the lowest principal value lies along the normal to b and c.", "The conductivity would be 33% higher without four-phonon scattering, and unchanged in the relaxation-time approximation.", "Our own correction for the longest sound waves, which phono3py's mesh samples poorly, gives 8% of the conductivity.", "The grains' walls are taken to scatter every phonon. The conductivity in grains includes 0.82 W/(m K) of tunnelling, which was calculated again with the walls' scattering added to the modes' widths. The values by axis within one grain include tunnelling.", "Tunnelling isn't calculated again for the mean values without four-phonon scattering and with one isotope of each element, but is held at 0.82 W/(m K).", "By the fitted force constants, the lowest optical mode at Γ is 82 cm⁻¹, with 60% of its kinetic energy on O (56% on O2) and 37% on Ge; and the lowest mode of the waves that double the cell, at the zone-boundary point q = (1, 0, 0), is 21 cm⁻¹, with 56% of its kinetic energy on O (44% on O2), 22% on Ge and 15% on Na. Under 40 cm⁻¹ the fit can be off by tens of cm⁻¹, and can hide a weak instability. A mode can be low because its atoms are heavy, so these shares needn't show which atom is held most loosely.", "At 600 K its phonons are strongly damped. Heat then also shifts their frequencies, which is left out, and can change the value by a third or more.", "A separate calculation of its harmonic spectrum, by frozen waves, found no imaginary mode at its own wavevectors."]}, "run_times": {"this_property": ["Drawing of randomly displaced supercells: 2 s on 4 vCPUs (AMD EPYC).", "r²SCAN single point, 70 runs: from 6 s (60 atoms, 6 k-points) to 20 s (100 atoms, 2×2×2 k-mesh) on 16 vCPUs (AMD EPYC), summing to 14 min.", "r²SCAN single point, 4 runs (60 atoms, 4 k-points): 15 to 16 s each on 4 vCPUs (AMD EPYC), summing to 61 s.", "r²SCAN DFPT permittivity and Born charges with their ground state (20 atoms, 36 k-points, further k-points of its own for the field's response): 16 s on 16 vCPUs (AMD EPYC).", "phono3py and FourPhonon, phonon Boltzmann transport with three-phonon scattering and randomly sampled four-phonon processes, after a fit of force constants to given forces (20 atoms, 350 three-phonon q-points): 6.2 min on 16 vCPUs (AMD EPYC).", "Together these used 5.4 vCPU-hours."]}}